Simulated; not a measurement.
{"formula": "CaScAu4Al2", "space_group": "R-3m", "property": "Bader charges", "method": {"name": "r²SCAN, with Bader's analysis of the density", "program": "our DFT code", "known_error": "In our tests on over 100 crystals, our DFT code's and VASP's mean charges of an element differed by 0.01 e in the median, and by about 0.3 e at most, in perchlorates, where our DFT code's match a calculation with all the electrons."}, "notes": ["A Bader charge is not an oxidation state: in a salt it's usually smaller, and in an alloy it also counts how the atoms share the space.", "Our own script averages the atoms' charges, and gives any maximum of the density on a bond between two like atoms of a non-metal or metalloid to those atoms.", "Electrons between the atoms, as in an electride, count as an atom's unless the density has a maximum there.", "The values leave out spin–orbit coupling."], "structure": {"cell": {"a": 4.52, "c": 26.108}, "sites": [["Ca", "3a", 0, 0, 0], ["Sc", "3b", 0, 0, 0.5], ["Au", "6c", 0, 0, 0.1204], ["Au", "6c", 0, 0, 0.3951], ["Al", "6c", 0, 0, 0.241]], "relaxed_in": "r²SCAN", "starting_structure": "a calculated one from the Alexandria database"}, "values": {"mean_charges_e": {"Ca": 1.43, "Sc": 1.66, "Au": -1.54, "Al": 1.54}, "mean_basin_volumes_Å3": {"Ca": 13.2, "Sc": 10.3, "Au": 27.7, "Al": 9.9}}, "ground_state": {"method": "r²SCAN", "program": "our DFT code", "energy_above_hull_meV_per_atom": 84, "magnetic_order": "none"}, "run_times": {"this_property": ["Our DFT code, r²SCAN single point with Bader charges (8 atoms, 722 k-points): 23 s on 4 vCPUs (Intel Xeon)."]}}